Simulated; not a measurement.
{"formula": "ScTi2Al3", "space_group": "Imma", "property": "Bader charges", "method": {"name": "r²SCAN, with Bader's analysis of the density", "program": "our DFT code", "known_error": "In our tests on over 100 crystals, our DFT code's and VASP's mean charges of an element differed by 0.01 e in the median, and by about 0.3 e at most, in perchlorates, where our DFT code's match a calculation with all the electrons."}, "notes": ["Sites are numbered by element in the order of the structure's list, and are given only where an element's atoms differ by 0.05 e or more.", "A Bader charge is not an oxidation state: in a salt it's usually smaller, and in an alloy it also counts how the atoms share the space.", "Our own script averages the atoms' charges, and gives any maximum of the density on a bond between two like atoms of a non-metal or metalloid to those atoms.", "Electrons between the atoms, as in an electride, count as an atom's unless the density has a maximum there.", "The remaining notes are on the crystal's structure and ground state.", "r²SCAN can give a metal moments that are too large, or that the real one lacks, and can choose the wrong order."], "structure": {"cell": {"a": 4.052, "b": 8.364, "c": 12.162}, "sites": [["Sc", "4e", 0, 0.25, 0.1634], ["Ti", "4e", 0, 0.25, 0.5022], ["Ti", "4e", 0, 0.25, 0.834], ["Al", "4a", 0, 0, 0], ["Al", "8h", 0, 0.0085, 0.6654]], "relaxed_in": "r²SCAN", "starting_structure": "a calculated one from the Alexandria database"}, "values": {"mean_charges_e": {"Sc": 1.21, "Ti": 0.77, "Al": -0.92}, "charges_of_unlike_sites_e": {"Ti1": 0.74, "Ti2": 0.8}, "mean_basin_volumes_Å3": {"Sc": 12.1, "Ti": 13.5, "Al": 21.3}}, "ground_state": {"method": "r²SCAN", "program": "our DFT code", "energy_above_hull_meV_per_atom": 25, "magnetic_order": "antiferromagnetic"}, "run_times": {"this_property": ["Our DFT code, r²SCAN single point with Bader charges (24 atoms, 216 k-points, spin-polarised): 50 s on 16 vCPUs (AMD EPYC)."]}}